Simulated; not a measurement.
{"formula": "Fe2B", "space_group": "Fddd", "property": "relaxed structure and formation energy", "method": {"name": "r²SCAN", "program": "dft", "known_error": "On magnetic metals in our tests, it missed measured formation enthalpies by 0.08 eV per atom and volumes by 2% on average. Its competing phases and elements may have used one too. Put on one zero, their energies agreed within 0.13 meV per atom in nine of ten, but about one magnetic run in fifty ended in another state."}, "notes": ["A learned potential took the relaxation's first steps, and DFT finished it. No distortion of lower symmetry was looked for, except any that an order of spins or orbitals brings, so the crystal may be unstable against one.", "The hull is built from a list of measured and predicted phases of these elements, in the same method. Most of those were relaxed by a learned potential and then loosely by DFT, which in a few left the potential's cell as it was.", "In our tests the cohesive energies of 22 transition metals missed by 0.4 eV per atom on average, and a compound carries its elements' errors in proportion.", "The states at the Fermi level are averaged over about 0.1 eV.", "A label such as Fe1 counts that element's sites, in the structure's order.", "The formation energy is relative to ferromagnetic bcc Fe and α-rhombohedral B.", "r²SCAN puts the magnetic metals Cr, Fe and Co too low in energy beside many of their compounds, so one that has been made can seem unstable, most of all where that element is among its competing phases. In our tests, the formation energies of CoSb, Co₂P, Zr₂Co, HfCo₂, FeGe, FeSi and Cr₃Si lay about 0.1 to 0.2 eV per atom above measured ones, but those of Pt's alloys with Cr or Fe (CrPt₃, FePt, FePt₃ and Fe₃Pt) lay about as far below.", "r²SCAN can give a metal moments that are too large, or that the real one lacks, and can choose the wrong order."], "values": {"formation_energy_eV_per_atom": -0.237, "energy_above_hull_meV_per_atom": 6, "cohesive_energy_eV_per_atom": 5.41, "band_gap_eV": 0.0, "states_at_fermi_level_per_eV_per_atom": 0.53, "unenhanced_sommerfeld_coefficient_mJ_per_K2_per_mol_of_atoms": 1.25, "density_g_per_cm3": 7.39, "volume_Å3_per_atom": 9.17, "magnetic_order": "ferromagnetic", "kind_of_order_is_decided_in_this_method": true, "net_moment_μB_per_formula_unit": 4.71, "dimensions_of_bonding": 3, "is_polar": false, "nearest_neighbours_Å": {"B–B": 2.09, "Fe–B": 2.18}, "neighbours": {"Fe1": "4 B at 2.18 Å and 11 Fe at 2.41 to 2.71 Å", "Fe2": "4 B at 2.18 Å and 11 Fe (3 at 2.42, 6 at 2.70 and 2 at 2.71 Å)", "B": "2 B at 2.09 Å and 8 Fe at 2.18 Å"}, "lowest_mixture_of_other_formulas": [{"formula": "Fe5B2", "space_group": "Cmmm", "share_of_atoms": 0.583, "formation_energy_eV_per_atom": -0.188, "structure_is_from": "Alexandria"}, {"formula": "Fe3B2", "space_group": "P4/mbm", "share_of_atoms": 0.417, "formation_energy_eV_per_atom": -0.254, "structure_is_from": "OQMD"}], "energy_above_that_mixture_meV_per_atom": -22}, "measured": ["Measured on Fe2B (I4/mcm): Sommerfeld coefficient 3.547 mJ/(K²·mol of atoms).", "Measured on Fe2B (I4/mcm): band gap 0 eV (a metal, no gap).", "Measured on Fe2B (I4/mcm): density 7.43 g/cm³.", "Measured on Fe2B (tetragonal, I4/mcm): formation enthalpy -71.2 kJ/mol.", "Measured on Fe2B (I4/mcm): formation enthalpy -71 kJ/mol, or -0.245 eV/atom.", "Measured on Fe2B (I4/mcm): formation enthalpy -0.2457 eV/atom (298 K).", "Measured on Fe2B (CuAl2 type, I4/mcm): saturation moment per atom 1.27 μB.", "Measured on Fe2B (Al2Cu type, I4/mcm): saturation moment per atom 1.28 μB (bulk magnetic measurements).", "Measured on Fe2B (I4/mcm): volume 9.24 Å³/atom (diffraction)."], "structure": {"origin_choice": 2, "cell": {"a": 4.178, "b": 7.263, "c": 14.507}, "sites": [["Fe", "16f", 0.125, 0.2912, 0.125], ["Fe", "16g", 0.125, 0.125, 0.5418], ["B", "16g", 0.125, 0.125, -0.0001]], "relaxed_in": "r²SCAN", "before_relaxation": {"source": "a calculated one from the Alexandria database", "space_group": "Fddd", "origin_choice": 2, "cell": {"a": 4.142, "b": 7.272, "c": 14.303}, "sites": [["Fe", "16f", 0.125, 0.2906, 0.125], ["Fe", "16g", 0.125, 0.125, 0.5422], ["B", "16g", 0.125, 0.125, 0.0001]]}}, "notes_on_the_results": {"notes": ["The crystal lies 6 meV per atom above another structure of this formula, a measured one (COD 1511153) in space group I4/mcm. That structure has a formation energy of −0.243 eV per atom and 9.2 Å³ per atom, and is listed with 6 atoms in its primitive cell. On its own mesh of k-points, that structure's gap is zero in r²SCAN."]}, "run_times": {"relaxation_and_ground_state": ["The learned potential PET-OMat, first guess at the structure, which DFT may not use (12 atoms): 9 s on 4 vCPUs (AMD EPYC).", "r²SCAN single point, 6 runs (12 atoms): from 8 s (96 k-points, spin-polarised) to 25 s (384 k-points, spin-polarised, light settings) on 4 vCPUs (AMD EPYC), summing to 96 s.", "r²SCAN single point, 11 runs (spin-polarised): from 11 s (12 atoms, 384 k-points, light settings) to 24 s (48 atoms, 96 k-points, light settings) on 16 vCPUs (AMD EPYC), summing to 2.8 min.", "r²SCAN relaxation, 3 runs (spin-polarised): from 15 s (12 atoms, 384 k-points, 6 steps) to 34 s (24 atoms, 168 k-points, 9 steps) on 16 vCPUs (AMD EPYC), summing to 65 s.", "r²SCAN single point (12 atoms, 384 k-points, spin-polarised, light settings): 61 s on 16 vCPUs (AMD EPYC).", "r²SCAN single point with band energies (12 atoms, 768 k-points, bands at 374 k-points, spin-polarised): 19 s on 16 vCPUs (AMD EPYC).", "Together these used 91 vCPU-minutes."]}}